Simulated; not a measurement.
{"formula": "EuAgP4O12", "space_group": "P2_1/c", "property": "band gap", "method": {"name": "HSE06, without phonons or spin–orbit coupling", "program": "dft", "known_error": "We have no test on trivalent europium, whose empty 4f level may set the gap, and in our tests on three chalcogenides of divalent europium, whose gaps start from 4f levels, HSE06 was 1 to 1.5 eV narrower than the measured gap."}, "notes": ["HSE06 with spin–orbit coupling isn't set up here for magnets.", "Spin–orbit coupling, which is left out, splits a partly filled f shell, and may change this gap markedly.", "Coordinates of k are in the reciprocal axes of the conventional cell.", "The remaining notes are on the crystal's structure and ground state.", "r²SCAN puts Eu's filled 4f levels too high, which narrows the gap of a compound of divalent Eu or closes it, and its volume can be 5% too small. It also binds trivalent Eu too weakly, by about 0.6 eV for each Eu atom beyond its usual error, in our test against measurement.", "r²SCAN can choose the wrong magnetic order, or give one to a crystal that really has none."], "caution": "The crystal's structure or ground state is in some doubt; see the notes after the results.", "structure": {"cell": {"a": 7.245, "b": 13.119, "c": 12.327, "beta": 126.63}, "sites": [["Ag", "4e", 0.0667, 0.2233, 0.0652], ["Eu", "4e", 0.4908, 0.2173, 0.9772], ["P", "4e", 0.0322, 0.5898, 0.7992], ["P", "4e", 0.0476, 0.6273, 0.1962], ["P", "4e", 0.3609, 0.6145, 0.7375], ["P", "4e", 0.5015, 0.6006, 0.2543], ["O", "4e", 0.0856, 0.0216, 0.3655], ["O", "4e", 0.114, 0.2107, 0.3916], ["O", "4e", 0.1241, 0.5801, 0.7095], ["O", "4e", 0.1653, 0.6309, 0.3445], ["O", "4e", 0.1772, 0.662, 0.9143], ["O", "4e", 0.2201, 0.108, 0.794], ["O", "4e", 0.2331, 0.6236, 0.1653], ["O", "4e", 0.3041, 0.6441, 0.6039], ["O", "4e", 0.387, 0.1062, 0.0974], ["O", "4e", 0.3971, 0.1663, 0.2977], ["O", "4e", 0.482, 0.6899, 0.849], ["O", "4e", 0.49, 0.0133, 0.7063]], "relaxed_in": "r²SCAN", "starting_structure": "a measured one from the Crystallography Open Database"}, "values": {"band_gap_eV": 2.28, "gap_type": "direct", "valence_top_at": "Γ", "conduction_bottom_at": "Γ", "least_direct_gap_eV": 2.28, "band_gap_with_spin_orbit_eV": null}, "ground_state": {"method": "r²SCAN", "program": "dft", "energy_above_hull_meV_per_atom": 0, "band_gap_eV": 0.09, "magnetic_order": "ferromagnetic", "kind_of_order_is_decided_in_this_method": false}, "notes_on_the_results": {"notes": ["Both edges belong to the majority spin.", "The valence bands are as high at the zone-boundary point k = (0, 0.5, 0), to within 0.01 eV.", "The remaining notes are on the crystal's structure and ground state.", "Its Eu has a moment of about 6 μB, which marks it as trivalent, or nearly so. The real trivalent ion has no moment in its ground state, since its orbital moment, which is left out here, cancels its spin. r²SCAN also puts its one empty majority-spin 4f level at or just above the Fermi level, which closes any real gap or makes it far too narrow.", "The magnetic order is undecided, since the lowest states are too close to rank with confidence."]}, "run_times": {"this_property": ["HSE06 single point with band energies (72 atoms, 6 k-points, bands at 7 k-points, spin-polarised): 4.0 min on 32 vCPUs (Intel Xeon)."]}}